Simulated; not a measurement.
{"formula": "La3Fe2Cr2CmO12", "space_group": "Pmm2", "property": "effective masses", "method": {"name": "r²SCAN+U without spin–orbit coupling or phonons, as the bare bands' conductivity masses, averaged over each edge's carriers at 300 K", "program": "The DFT code and BoltzTraP2 26.3.1"}, "notes": ["A carrier's mass is the harmonic mean over directions.", "The distance to the next band is the least at one k-point, among the states within 0.1 eV of the edge.", "The masses are averaged over magnetic domains.", "The moments are held in their order, which a real crystal may have lost at 300 K. Another order, even of nearly the same energy, can halve or double a heavy mass.", "These masses can depend strongly on the U, and with the same U two codes differed by a quarter in one of our tests. Real carriers in such a crystal may hop as small polarons, which are left out.", "In reality an actinide's 5f bands are much changed by spin–orbit coupling and by correlation, which are left out, so the figures for any edge that is made of them are only a rough guide.", "The remaining notes are on the crystal's structure and ground state.", "Nearly all the compounds of Cm from which the hull is built are copies of like elements' compounds, so a missing competing phase is likelier than usual.", "In our tests on oxides, the gap in r²SCAN with a U missed measured ones by 0.5 eV on average, and was about as often too wide as too narrow.", "r²SCAN+U can choose the wrong magnetic order, or give one to a crystal that really has none."], "caution": "Some of these results are doubtful; see the notes after them.", "structure": {"cell": {"a": 3.948, "b": 7.744, "c": 7.743}, "sites": [["La", "1a", 0, 0, 0], ["La", "1a", 0, 0, 0.4967], ["La", "1b", 0, 0.5, 0.0056], ["Fe", "2h", 0.5, 0.2516, 0.7479], ["Cr", "2h", 0.5, 0.2512, 0.2532], ["Cm", "1b", 0, 0.5, 0.5004], ["O", "1c", 0.5, 0, 0.1995], ["O", "1c", 0.5, 0, 0.8017], ["O", "1d", 0.5, 0.5, 0.3074], ["O", "1d", 0.5, 0.5, 0.6919], ["O", "2g", 0, 0.2542, 0.7482], ["O", "2g", 0, 0.2543, 0.2551], ["O", "2h", 0.5, 0.3011, 0.0035], ["O", "2h", 0.5, 0.1956, 0.4981]], "relaxed_in": "r²SCAN+U (U = 2.5 eV on Fe and 1 eV on Cr)", "starting_structure": "a guess, made by putting other elements into another crystal's structure, with its cell estimated from like compounds, by learned potentials and a fit to DFT's volumes"}, "values": {"electron_mass_mₑ": 25, "electron_masses_by_direction_mₑ": {"along a": 25, "along b": 25, "along c": 26}, "electron_density_of_states_mass_mₑ": 18, "effective_density_of_conduction_states_at_300_K_per_cm3": 2e+21, "distance_to_the_next_conduction_band_of_its_spin_eV": 0.0, "hole_mass_mₑ": 4.7, "hole_masses_by_direction_mₑ": {"along a": 3.0, "along b": 3.5, "along c": 47}, "hole_density_of_states_mass_mₑ": 6.8, "effective_density_of_valence_states_at_300_K_per_cm3": 4.4e+20, "distance_to_the_next_valence_band_of_its_spin_eV": 0.01}, "ground_state": {"method": "r²SCAN+U", "program": "dft", "energy_above_hull_meV_per_atom": 46, "magnetic_order": "antiferromagnetic"}, "notes_on_the_results": {"notes": ["HSE06 puts a band edge in another valley, so the masses may differ from these.", "The magnetic cell is twice as large as the crystal's primitive cell. That folds the bands, so the next band can be the same one, brought from another wavevector.", "The interpolation failed our checks on a uniform k-mesh of 128 points, so these masses are from one of 320, with any finer points near the band edges.", "The remaining notes are on the crystal's structure and ground state.", "The crystal's relaxation moved far from the starting structure."], "on_the_method": {"known_error": "We have no test on magnets or on bands as narrow as its electrons' and holes', whose masses depend strongly on the functional and the U, and whose real carriers often hop as small polarons."}}, "run_times": {"this_property": ["r²SCAN+U single point with band energies, 21 runs (40 atoms, 90 k-points, spin-polarised): from 4.1 min (bands at 44 k-points) to 24 min (bands at 216 k-points) on 16 vCPUs, summing to 4.3 h.", "BoltzTraP2, band interpolation and Boltzmann transport, 2 runs (40 atoms, 30 bands): 10 s (553 irreducible k-points) and 16 s (1,492 irreducible k-points) on 4 vCPUs (AMD EPYC).", "Together these used 69 vCPU-hours."]}}